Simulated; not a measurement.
{"formula": "Sr6Pd5O15", "space_group": "C2", "property": "relaxed structure and formation energy", "method": {"name": "r²SCAN", "program": "dft", "known_error": "On oxides and halides in our tests, it missed measured formation enthalpies by 0.07 eV per atom and volumes by 1% on average. Its competing phases and elements may have used one too. Put on one zero, their energies agreed within 0.13 meV per atom in nine of ten, but about one magnetic run in fifty ended in another state."}, "notes": ["A learned potential took the relaxation's first steps, and DFT finished it. No distortion of lower symmetry was looked for, except any that an order of spins or orbitals brings, so the crystal may be unstable against one.", "The hull is built from a list of measured and predicted phases of these elements, in the same method. Most of those were relaxed by a learned potential and then loosely by DFT, which in a few left the potential's cell as it was.", "In our tests the cohesive energies of 22 transition metals missed by 0.4 eV per atom on average, and a compound carries its elements' errors in proportion.", "A label such as Sr1 counts that element's sites, in the structure's order.", "The formation energy is relative to fcc Sr (ferromagnetic in r²SCAN, unlike the real metal; the moments lower that metal by about 8 meV per Sr atom), fcc Pd (ferromagnetic in r²SCAN, unlike the real metal; the moments lower that metal by about 10 meV per Pd atom) and O₂ molecules.", "Our list of phases has no other structure of this formula, so none was compared.", "In our tests on compounds of Rh, Ir, Pd, Pt or Au with oxygen or a halogen, the gap in r²SCAN was typically 30 to 50% narrower than HSE06's, which may itself be too wide."], "structure": {"cell": {"a": 10.645, "b": 9.627, "c": 7.097, "beta": 98.26}, "sites": [["Sr", "2a", 0, 0, 0], ["Sr", "2b", 0, 0.8209, 0.5], ["Sr", "4c", 0.1719, 0.3314, 0.8392], ["Sr", "4c", 0.1874, 0.4801, 0.3458], ["Pd", "2a", 0, 0.5992, 0], ["Pd", "4c", 0.0963, 0.1616, 0.403], ["Pd", "4c", 0.2065, 0.6687, 0.7898], ["O", "2b", 0, 0.3206, 0.5], ["O", "4c", 0.0328, 0.5903, 0.7254], ["O", "4c", 0.0791, 0.0869, 0.6609], ["O", "4c", 0.1119, 0.2435, 0.1483], ["O", "4c", 0.1395, 0.8477, 0.8505], ["O", "4c", 0.1875, 0.9988, 0.3027], ["O", "4c", 0.1918, 0.5991, 0.0462], ["O", "4c", 0.2275, 0.7345, 0.5205]], "relaxed_in": "r²SCAN", "before_relaxation": {"source": "a guess, made by putting other elements into another crystal's structure, and relaxing or resizing it with learned potentials", "space_group": "C2", "cell": {"a": 10.619, "b": 9.628, "c": 7.097, "beta": 98.04}, "sites": [["Sr", "2a", 0, 0, 0], ["Sr", "2b", 0, 0.8219, 0.5], ["Sr", "4c", 0.1718, 0.3269, 0.8375], ["Sr", "4c", 0.1868, 0.4777, 0.3462], ["Pd", "2a", 0, 0.6023, 0], ["Pd", "4c", 0.0958, 0.1597, 0.4034], ["Pd", "4c", 0.2077, 0.6673, 0.7892], ["O", "2b", 0, 0.3197, 0.5], ["O", "4c", 0.0329, 0.5913, 0.7261], ["O", "4c", 0.0797, 0.0837, 0.6615], ["O", "4c", 0.1099, 0.2422, 0.1487], ["O", "4c", 0.1409, 0.8467, 0.8504], ["O", "4c", 0.1872, 0.9965, 0.3027], ["O", "4c", 0.1914, 0.601, 0.0472], ["O", "4c", 0.2277, 0.7323, 0.5189]]}}, "values": {"formation_energy_eV_per_atom": -1.784, "energy_above_hull_meV_per_atom": 10, "cohesive_energy_eV_per_atom": 4.63, "band_gap_eV": 1.26, "gap_is_direct": true, "least_direct_gap_eV": 1.26, "density_g_per_cm3": 5.99, "volume_Å3_per_atom": 13.84, "magnetic_order": "none", "dimensions_of_bonding": 3, "is_polar": true, "nearest_neighbours_Å": {"Pd–O": 1.94, "Sr–O": 2.42}, "neighbours": {"Sr1": "8 O at 2.44 to 2.79 Å [2 more O at 3.48 Å]", "Sr2": "10 O at 2.54 to 3.11 Å", "Sr3": "10 O at 2.51 to 3.15 Å", "Sr4": "9 O at 2.42 to 2.86 Å", "Pd1": "4 O (2 at 2.02 and 2 at 2.03 Å) [PdO₄ square, angles 81 to 99°]", "Pd2 and Pd3": "6 O at 1.94 to 2.14 Å [PdO₆ octahedron, uneven bonds, angles 79 to 99°]", "O1, O3 and O8": "2 Pd at 1.99 to 2.06 Å (81 to 82° apart) and 4 Sr at 2.54 to 3.05 Å", "O2": "2 Pd at 1.99 and 2.03 Å (93° apart) and 3 Sr (1 at 2.56, 1 at 2.73 and 1 at 2.95 Å)", "O4 and O6": "2 Pd at 2.00 to 2.14 Å (79 to 82° apart) and 4 Sr (3 at 2.51 to 2.77 and 1 at 3.11 to 3.15 Å)", "O5": "1 Pd at 1.94 Å and 4 Sr at 2.44 to 2.77 Å", "O7": "2 Pd at 1.97 and 2.02 Å (94° apart) and 3 Sr (1 at 2.42, 1 at 2.73 and 1 at 2.96 Å)"}, "shortest_distances_of_other_pairs_Å": {"Pd–Pd": 2.63, "Sr–Pd": 3.15, "Sr–Sr": 3.68}, "lowest_mixture_of_other_formulas": [{"formula": "Sr3Pd2O6", "space_group": "C2/c", "share_of_atoms": 0.423, "formation_energy_eV_per_atom": -2.022, "structure_is_by_analogy": true}, {"formula": "Sr2Pd3O8", "space_group": "C2/m", "share_of_atoms": 0.346, "formation_energy_eV_per_atom": -1.389, "structure_is_from": "Alexandria"}, {"formula": "Sr7Pd4O15", "space_group": "Pc", "share_of_atoms": 0.231, "formation_energy_eV_per_atom": -1.985, "structure_is_by_analogy": true}], "energy_above_that_mixture_meV_per_atom": 10}, "notes_on_the_results": {"notes": ["Through its 8 to 10 O, each Sr shares faces with 4 to 5 Sr and 2 to 4 Pd, edges with 2 to 4 Sr and 0 to 2 Pd, and corners with 4 to 6 Sr and 4 to 6 Pd. Through its 4 O, Pd1 shares edges with 4 Sr and 2 Pd, and corners with 4 Sr. Through its 6 O, Pd2 shares faces with 6 Sr and 2 Pd, and corners with 6 Sr. Through its 6 O, Pd3 shares faces with 4 Sr and 1 Pd, edges with 2 Sr and 1 Pd, and corners with 6 Sr.", "The relaxed crystal is itself among the listed phases, one built by analogy with a form of Sr₆Co₅O₁₅.", "No moments survive from a start with parallel spins.", "The band gap is direct, at a point near k = (0, 0, 0.2). The valence bands are as high at Γ, to within 0.01 eV. Here k is in the reciprocal axes of the conventional cell."]}, "run_times": {"relaxation_and_ground_state": ["The learned potential PET-MAD, first guess at the structure, which DFT may not use (26 atoms): 13 s on 4 vCPUs (AMD EPYC).", "r²SCAN single point, 2 runs (26 atoms): 18 s (30 k-points, spin-polarised) and 28 s (120 k-points) on 16 vCPUs (AMD EPYC).", "r²SCAN relaxation (26 atoms, 30 k-points, 6 steps): 17 s on 16 vCPUs (AMD EPYC).", "r²SCAN single point with band energies, 2 runs (26 atoms, 30 k-points): 23 s (bands at 36 k-points) and 29 s (bands at 67 k-points) on 16 vCPUs (AMD EPYC).", "Together these used 32 vCPU-minutes."]}}